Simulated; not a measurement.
{"formula": "K2Mn(SO4)F3", "space_group": "Pbcn", "property": "magnetic ground state among collinear orders", "method": {"name": "r²SCAN+U (U = 1.7 eV on Mn)", "program": "dft", "known_error": "On oxides and halides with a U in our tests, it told rightly whether a magnet has a net moment or is an antiferromagnet in 158 of 184, missed measured ordered moments by 0.3 μB on average, and gave an order to 10 of 11 that really have none. Its competing phases and elements may have used any of our builds. Put on one zero, their energies agreed within 0.13 meV per atom in nine of ten, but about one magnetic run in fifty ended in another state."}, "notes": ["The moments are spins alone, and a site's is that within a sphere whose radius is about 0.4 of its atom's shortest bond.", "In our tests on oxides, the gap in r²SCAN with a U missed measured ones by 0.5 eV on average, and was about as often too wide as too narrow."], "caution": "Some of these results are doubtful; see the notes after them.", "values": {"magnetic_order": "antiferromagnetic", "kind_of_order_is_decided_in_this_method": true, "net_moment_μB_per_formula_unit": 0.0, "site_moments_μB": {"Mn": [3.26, -3.26]}, "list_of_orders": [{"order": "the ground state's order (spins opposed in all of the Mn–Mn pairs at 3.64 Å and all at 6.83 Å)", "energy_meV_per_magnetic_atom": -14.6}, {"order": "spins opposed in all of the Mn–Mn pairs at 3.64 Å and none at 6.83 Å", "energy_meV_per_magnetic_atom": -14.6}, {"order": "spins opposed in all of the Mn–Mn pairs at 3.64 Å and half at 6.83 Å", "energy_meV_per_magnetic_atom": -14.6}, {"order": "spins opposed in half of the Mn–Mn pairs at 3.64 Å and half at 6.83 Å", "energy_meV_per_magnetic_atom": -7.3}, {"order": "parallel spins", "energy_meV_per_magnetic_atom": 0}]}, "structure": {"cell": {"a": 10.744, "b": 8.431, "c": 7.282}, "sites": [["K", "8d", 0.1905, 0.3261, 0.1924], ["Mn", "4a", 0, 0, 0], ["S", "4c", 0, 0.6898, 0.25], ["O", "8d", 0.0617, 0.2046, 0.6095], ["O", "8d", 0.0976, 0.4044, 0.8363], ["F", "4c", 0, 0.1159, 0.25], ["F", "8d", 0.1625, 0.058, 0.9734]], "relaxed_in": "r²SCAN+U (U = 1.7 eV on Mn)", "starting_structure": "a measured one from the Crystallography Open Database"}, "ground_state": {"method": "r²SCAN+U", "program": "dft", "energy_above_hull_meV_per_atom": 0}, "notes_on_the_results": {"notes": ["By their coarse meshes of k-points, the list's energies can be several meV off.", "In a separate calculation of its elastic constants at 0 K, a strain lowered the structure's energy, so it came out mechanically unstable. These values are for it undistorted.", "Spins are opposed in all of the Mn–Mn pairs at 3.64 Å. The spins form alternating (101) layers, 3.0 Å apart.", "This is the lowest state found from ten collinear starts. The list's distances and energies, per Mn, are from rougher runs with fewer k-points, on the structure relaxed from parallel spins. With the full k-points, and relaxed only where that promised a gain, this state lies 14.6 meV per Mn below parallel spins. Relaxing this order promised next to no gain, so its structure is the one to which the parallel start relaxed. The list leaves out further states, from −7.3 up.", "The electrons with a U may settle in several states, and this is the lowest that a search found in this cell."]}}